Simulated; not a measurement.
{"formula": "CeCo2Al8", "space_group": "Pbam", "property": "magnetic ground state among collinear orders", "method": {"name": "r²SCAN", "program": "dft", "known_error": "On compounds of Ce, Yb and the actinides in our tests, it told rightly whether a magnet has a net moment or is an antiferromagnet in 29 of 41, and gave moments to 30 of 43 that have no magnetic order. Its competing phases and elements may have used any of our builds. Put on one zero, their energies agreed within 0.13 meV per atom in nine of ten, but about one magnetic run in fifty ended in another state."}, "notes": ["The moments are spins alone, and a site's is that within a sphere whose radius is about 0.4 of its atom's shortest bond.", "r²SCAN leaves the 4f electron of trivalent Ce at the Fermi level, which can make an insulator a metal. A partly filled 4f shell has several states in r²SCAN, and a calculation can end in one that is up to 0.1 eV per atom above the lowest.", "r²SCAN can give a metal moments that are too large, or that the real one lacks, and can choose the wrong order.", "The moment on Ce is the spin alone, without the orbital moment, which opposes the spin and is usually larger."], "caution": "Some of these results are doubtful; see the notes after them.", "structure": {"cell": {"a": 12.369, "b": 14.273, "c": 3.985}, "sites": [["Ce", "4g", 0.1592, 0.1814, 0], ["Co", "4g", 0.0347, 0.5947, 0], ["Co", "4g", 0.1512, 0.9033, 0], ["Al", "2a", 0, 0, 0], ["Al", "2d", 0, 0.5, 0.5], ["Al", "4g", 0.0955, 0.7473, 0], ["Al", "4g", 0.1595, 0.4559, 0], ["Al", "4h", 0.0257, 0.8683, 0.5], ["Al", "4h", 0.0474, 0.3212, 0.5], ["Al", "4h", 0.1587, 0.6207, 0.5], ["Al", "4h", 0.1688, 0.0079, 0.5], ["Al", "4h", 0.2354, 0.8278, 0.5]], "relaxed_in": "r²SCAN", "starting_structure": "a measured one from the Crystallography Open Database"}, "values": {"magnetic_order": "antiferromagnetic", "kind_of_order_is_decided_in_this_method": false, "net_moment_μB_per_formula_unit": 0.0, "site_moments_μB": {"Ce": [0.89, -0.89]}, "list_of_orders": [{"order": "the ground state's order (spins opposed in all of the Ce–Ce pairs at 3.99 Å, all at 6.49 Å and none at 6.51 Å)", "energy_meV_per_magnetic_atom": -47}, {"order": "spins opposed in all of the Ce–Ce pairs at 3.99 Å, all at 6.49 Å and all at 6.51 Å", "energy_meV_per_magnetic_atom": -47}, {"order": "spins opposed in all of the Ce–Ce pairs at 3.99 Å, none at 6.49 Å and all at 6.51 Å", "energy_meV_per_magnetic_atom": -47}, {"order": "spins opposed in all of the Ce–Ce pairs at 3.99 Å, half at 6.49 Å and all at 6.51 Å", "energy_meV_per_magnetic_atom": -46}, {"order": "parallel spins", "energy_meV_per_magnetic_atom": 0}]}, "ground_state": {"method": "r²SCAN", "program": "dft", "energy_above_hull_meV_per_atom": 0}, "notes_on_the_results": {"notes": ["By their coarse meshes of k-points, the list's energies can be several meV off.", "The magnetic order is undecided, since the states that were compared may fill their orbitals differently. The values are for the one that ends lowest. Spins are opposed in all of the Ce–Ce pairs at 3.99 Å.", "This is the lowest state found from 14 collinear starts. The list's distances and energies, per Ce, are from rougher runs with fewer k-points, on the structure relaxed from parallel spins. With the two compared states relaxed and with the full k-points, this state lies 46 meV per Ce below parallel spins. The list leaves out further states, from −46 up.", "In our runs on such 4f spins, the parallel order and the best opposed one mostly lie within a few meV, so a difference this large probably comes from another filling of the 4f orbitals. So the order is in doubt."]}}